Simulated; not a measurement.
{"formula": "Mn5Si3", "space_group": "I4/mcm", "property": "electric field gradients and quadrupole couplings", "method": {"name": "r²SCAN", "program": "dft", "known_error": "In our tests on 74 crystals, none a known magnet or with a U, 83 quadrupole couplings lay typically 10% from the measured ones, but small ones can be far off, and in four salts with nearly degenerate d orbitals Fe's Mössbauer splittings were mostly 1.6 to 3 times too large."}, "notes": ["The gradients are for atoms at rest. Vzz is the tensor's principal value of largest size. A coupling is the size of eQVzz/h, for the isotope's tabulated quadrupole moment Q (Stone, IAEA, INDC(NDS)-0833, 2021). A site's number counts its element's sites in the structure's order.", "The gradients are those of the magnetic state, whose order, uneven filling of the orbitals or slight distortion can give a site a gradient or an asymmetry that the structure's symmetry forbids. Where it makes a site's atoms differ, the largest is given. An NQR line leaves out the hyperfine field of that order, which would split it.", "The remaining notes are on the crystal's structure and ground state.", "r²SCAN can give a metal moments that are too large, or that the real one lacks, and can choose the wrong order."], "caution": "Some of these results are doubtful; see the notes after them.", "values": {"sites": {"Mn1": {"Vzz_1e21_V_per_m2": -8.05, "asymmetry": 0.0, "Vzz_axis": "along c (towards a neighbouring Mn)", "isotope": "55Mn", "quadrupole_coupling_size_MHz": 64.3, "highest_NQR_line_MHz": 19.3}, "Mn2": {"Vzz_1e21_V_per_m2": -1.47, "asymmetry": 0.34, "Vzz_axis": "at right angles to c (towards a neighbouring Mn)", "isotope": "55Mn", "quadrupole_coupling_size_MHz": 11.8, "highest_NQR_line_MHz": 3.45}, "Si1": {"Vzz_1e21_V_per_m2": 2.27, "asymmetry": 0.0}, "Si2": {"Vzz_1e21_V_per_m2": 2.88, "asymmetry": 0.89}}}, "structure": {"cell": {"a": 9.194, "c": 4.775}, "sites": [["Mn", "4b", 0, 0.5, 0.25], ["Mn", "16k", 0.0796, 0.2187, 0], ["Si", "4a", 0, 0, 0.25], ["Si", "8h", 0.1593, 0.6593, 0]], "relaxed_in": "r²SCAN", "starting_structure": "a guess, made by putting other elements into another crystal's structure, and relaxing or resizing it with learned potentials"}, "ground_state": {"method": "r²SCAN", "program": "dft", "energy_above_hull_meV_per_atom": 61, "magnetic_order": "ferromagnetic"}, "notes_on_the_results": {"notes": ["By Löwdin's projections, Mn1's d orbitals hold 5.92 electrons, and dxy + dx²−y² − (dxz + dyz)/2 − dz² is −0.21, with z along the axis of Vzz; Mn2's d orbitals hold 5.86 electrons, and dxy + dx²−y² − (dxz + dyz)/2 − dz² is −0.03, with z along the axis of Vzz. These counts move charge from anions to cations, so they compare only between sites with like neighbours, and to about 0.03 electron. A positive imbalance makes Vzz more positive, but uneven p orbitals, which aren't counted, often outweigh it.", "At Si1 and Si2, a coarser mesh of k-points may change the gradient by up to a quarter, or by 0.04 × 10²¹ V/m² where it is small.", "Where the asymmetry is near 1, Vzz's sign and axis say little.", "The remaining notes are on the crystal's structure and ground state.", "The crystal lies 61 meV per atom above another structure of this formula, a measured one (COD 9016260) in space group P6_3/mcm."]}, "run_times": {"this_property": ["r²SCAN single point with electric field gradients, 2 runs (16 atoms, spin-polarised): 30 s (648 k-points) and 45 s (1,029 k-points) on 16 vCPUs (AMD EPYC).", "r²SCAN single point (16 atoms, 648 k-points, spin-polarised): 36 s on 16 vCPUs (AMD EPYC).", "Together these used 30 vCPU-minutes."]}}